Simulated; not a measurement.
{"step": "AlH3Cl* → AlH3* + Cl*", "face": "Al₃Ti(110)", "about": "Part of a network of reactions for the thermal atomic layer deposition of Al3Ti on itself. The slab was cut from the crystal at rev-vdW-DF2's lattice (a = 3.833, c = 8.610 Å), and is 8.1 Å thick, with its lowest 57% of atoms held and Al outermost. In rev-vdW-DF2 it had the lowest surface energy of 23 endings of 9 low-index faces that aren't polar, each in its smallest cell, at chemical potentials midway between those of the film's equilibria with its two neighbouring solids. In rev-vdW-DF2's tests of this slab with Cl, CO and an adatom, a finer k-mesh than the energies' moved an energy of adsorption by up to 0.03 eV (1.9%), a wider cell (where the site was the same) by 0.007 eV (0.5%), and more held layers by 0.07 eV (4.5%), where the percentages are of those energies' mean size.", "method": "Plane-wave PAW DFT in our DFT code. rev-vdW-DF2 made the structures and vibrations, from starts that learned potentials proposed, and r²SCAN+rVV10, optB88-vdW and RPBE are single points on those structures. optB88-vdW is close kin to rev-vdW-DF2, so their agreement shows little, and RPBE has no dispersion, so it binds large fragments too weakly. A star marks what is adsorbed. Each fragment is alone in its cell on a clean face, where a film that grows is crowded and rough. Energies are electronic, with no zero-point energy unless they say so. The slab is Al66Ti18, with its lowest 48 atoms held, in a cell of 1.40 nm² by 25 Å, with a dipole correction. Its k-mesh is 2×2 shifted for structures and 3×3 shifted for energies, which are extrapolated from a Gaussian smearing of 0.2 eV. Each energy had a search for lower electronic states. rev-vdW-DF2's also tested for a magnet, and the other methods have spin only where it found one. Wavenumbers are with the slab held still, so by the reduced mass the stretch of a bond to one of its atoms is too low, by up to about half where that atom is much the lighter. Reactants and products are each at their lowest found, and apart, from runs that aren't among those timed here. Atoms count as bonded within 1.22 times the sum of their covalent radii plus 0.1 Å, and hollows of different stacking aren't told apart.", "search": "The learned potential PET-MAD began 18 scans and 40 guesses with the bonds half made, and refined the lowest, which it also tried at 24 other places. Another learned potential climbed from 32 copies of the lowest tops. DFT tried 3 of the lowest paths, and a lower one may exist. Moves between sites and conformers are taken to be faster than the step. One calculator jumped between all these structures, which is the likely cause of any warning on its trajectory's energy.", "known_errors": ["Against 15 barriers of small molecules on Ru, Rh, Ir and NiAl, derived from measurements (three are those of functionals that match molecular beams, one of them RPBE), the mean absolute error was 0.41 eV (46% of the mean size) in rev-vdW-DF2, 0.50 (55%) in r²SCAN+rVV10, 0.35 (39%) in optB88-vdW and 0.16 (18%) in RPBE. On average rev-vdW-DF2 put the 7 from the gas 0.56 eV (77%) too low, the 5 splittings on the surface 0.29 eV (31%) too low and the 3 recombinations 0.28 eV (22%) too high. In rev-vdW-DF2, 29 differences between them of over 0.2 eV (0.87 on average) were 58% off, and 86% had the right sign. So rev-vdW-DF2 missed our pass mark (0.2 eV and 25%, with differences under 50% off and 85% right in sign). RPBE met it. Trends between faces are barely tested. No measured case had a halogen, a precursor or a large ligand, or was on Mo or a silicide.", "In all 26 whole reactions that were checked against tabulated enthalpies (of metal halides, carbonyls and RuO₄), all four methods put the way from the gaseous precursor to the film too far uphill, by a mean 1.6 to 1.9 eV a molecule (47% to 57% of the mean size). Their spread doesn't show this error, and how it's shared among the steps is unknown.", "A random 162 steps were searched again on PET-MAD alone, about three times as hard and from another seed. In rev-vdW-DF2 its top was over 0.1 eV lower (about 14% of a typical barrier) in 24, and that much higher in 11. Only 10 of the lower ones were converged saddles that lead to the products, and those were at most 0.5 eV lower.", "As a test of the program alone, VASP made r²SCAN+rVV10 single points on the same structures for 1099 steps of smaller fragments without spin. Its barriers differed from our DFT code's by a mean 0.004 eV (0.6% of their mean size), and by at most 0.03."], "outcome": "The top is a saddle that was converged on DFT's forces, with a negative curvature along its mode. DFT relaxations from its two sides gave the structures before and after it. Those could stop at 0.05 eV/Å, so either may be a shelf and no true minimum.", "top_above_the_reactants_eV": {"rev-vdW-DF2": 0.35, "r²SCAN+rVV10": 0.42, "optB88-vdW": 0.33, "RPBE": 0.34, "range": "0.09 eV, 25% of their mean size (0.09 eV without RPBE)"}, "reaction_energy_eV": {"rev-vdW-DF2": 0.15, "r²SCAN+rVV10": 0.19, "optB88-vdW": 0.11, "RPBE": 0.09, "range": "0.10 eV, 74% of their mean size (0.08 eV without RPBE)", "signs": "agree"}, "rates": {"about": "By transition-state theory, at kT/h over the highest in free energy of the top and the two sides, with no tunnelling, diffusion or count of equivalent paths. Where two fragments meet, a constant is per site, and is to be multiplied by both coverages. The adsorbate's atoms vibrate harmonically on a rigid slab, with imaginary modes and those under 50 cm⁻¹ raised to that, which understates the entropy of what is loosely bound.", "°C": [200, 300, 400], "forward": {"rev-vdW-DF2_zero_point_change_to_the_top_eV": -0.02, "rev-vdW-DF2_prefactor_over_the_top_at_300_°C_per_s": "3.4e+12", "log10_rate_constant_per_s": {"rev-vdW-DF2": [9.0, 9.6, 10.1], "r²SCAN+rVV10": [8.2, 9.0, 9.6], "optB88-vdW": [9.2, 9.9, 10.3], "RPBE": [9.1, 9.7, 10.2], "range": [1.0, 0.9, 0.7], "range_without_RPBE": [1.0, 0.9, 0.7]}}, "backward": {"rev-vdW-DF2_zero_point_change_to_the_top_eV": -0.02, "rev-vdW-DF2_prefactor_over_the_top_at_300_°C_per_s": "3.4e+12", "log10_rate_constant_per_s": {"rev-vdW-DF2": [10.6, 11.0, 11.2], "r²SCAN+rVV10": [10.3, 10.7, 11.0], "optB88-vdW": [10.5, 10.9, 11.1], "RPBE": [10.1, 10.6, 10.9], "range": [0.5, 0.4, 0.3], "range_without_RPBE": [0.3, 0.3, 0.2]}}}, "in_rev-vdW-DF2": {"apart": {"AlH3Cl*": "Al to 2 Al and 1 Ti; H to 1 Al (×2); H to 1 Al and 1 Ti", "AlH3*": "Al to 2 Al and 1 Ti; H to 1 Al (×2)", "Cl*": "Cl to 2 Al"}, "along_the_path": {"before": {"eV_against_the_top_on_the_structures_mesh": -0.17, "parting_Al1–Cl2_Å": 2.34, "bonded": "Al to 4 Al and 1 Ti; Cl to 1 Al; H to 1 Al (×3)"}, "top": {"eV_against_the_top_on_the_structures_mesh": 0.0, "parting_Al1–Cl2_Å": 2.54, "bonded": "Al to 4 Al and 1 Ti; Cl to 1 Al; H to 1 Al (×2)"}, "after": {"eV_against_the_top_on_the_structures_mesh": -0.24, "parting_Al1–Cl2_Å": 3.74, "bonded": "Al to 2 Al and 1 Ti; Cl to 2 Al; H to 1 Al (×2)"}}, "at_the_top": {"bonds_to_the_slab_Å": {"Al1–Al(s)": [2.71, 2.71, 2.91, 3.03], "Al1–Ti(s)": [2.8], "Cl2–Al(s)": [2.31], "H3–Al(s)": [1.7], "H5–Al(s)": [1.78]}, "own_bonds_Å": {"Al1–Cl2": 2.54, "Al1–H3": 1.86, "Al1–H4": 1.63, "Al1–H5": 1.8}, "bader_charge_e": -1.68, "bader_charges_e": {"Al1": 1.53, "Cl2": -0.86, "H3": -0.83, "H4": -0.69, "H5": -0.82}, "work_function_eV": {"clean": 4.3, "with_it": 4.66}, "d_band_centre_of_the_bonded_atoms_when_clean_eV": 1.23, "largest_move_of_a_slab_atom_Å": 0.18, "wavenumbers_cm-1": "197i 74 106 173 220 248 264 513 654 737 949 1046 1194 1408 1654", "structure_Å": "Al1 0.00 0.00 1.42; Cl2 1.71 1.63 2.33; H3 -1.11 -1.47 1.70; H4 -1.09 0.92 2.21; H5 1.24 -1.26 1.79; Ti(s) 0.12 0.19 -1.37; Al(s) 1.52 2.28 0.12; Al(s) -1.30 -1.97 0.09; Al(s) -1.24 2.22 0.01; Al(s) 1.51 -1.85 0.13"}}, "run_times": ["a search for a fragment's poses with the learned potential PET-MAD (89 atoms): 185 s on 16 vCPUs (AMD EPYC).", "a search for a step's saddles with the learned potential PET-MAD (89 atoms): 950 s on 16 vCPUs (Intel Xeon).", "rev-vdW-DF2 search for a saddle and its ends in our DFT code, with the learned potential PET-MAD choosing the steps, 2 runs (89 atoms): 611 to 2,304 s each on 16 vCPUs (Intel Xeon).", "rev-vdW-DF2 relaxation of a slab in our DFT code (84 atoms): 22 s on 16 vCPUs (AMD EPYC).", "rev-vdW-DF2 single point on a slab in our DFT code, with a search for lower electronic states, 3 runs (84 to 89 atoms): 16 to 478 s each on 16 vCPUs (AMD EPYC, Intel Xeon).", "r²SCAN+rVV10 single point on a slab in our DFT code, with a search for lower electronic states, 2 runs (84 to 89 atoms): 87 to 103 s each on 16 vCPUs (AMD EPYC).", "optB88-vdW single point on a slab in our DFT code, with a search for lower electronic states, 2 runs (84 to 89 atoms): 23 to 32 s each on 16 vCPUs (AMD EPYC).", "RPBE single point on a slab in our DFT code, with a search for lower electronic states, 2 runs (84 to 89 atoms): 21 to 26 s each on 16 vCPUs (AMD EPYC).", "searches for saddles and their ends with a learned potential, and not DFT (89 atoms): 6 s on one shared H100.", "rev-vdW-DF2 force constants of an adsorbate by finite differences in our DFT code (89 atoms): 599 s on 16 vCPUs (Intel Xeon)."]}